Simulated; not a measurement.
{"formula": "Nb2Rh2Pd", "space_group": "C2/m", "property": "orbital make-up of the electronic states", "method": {"name": "r²SCAN, with Löwdin's projections of the states", "program": "our DFT code", "known_error": "In our tests on 61 crystals, our DFT code and VASP agreed within 0.05 eV on a centre and 1 point on a share nine times in ten, but another choice of orbitals often changes a share by 10 to 60% of itself, and typically moves a centre by 0.1 eV, or by 0.3 for an early metal's d and 0.7 for a metal's p."}, "notes": ["Our DFT code projects the states on free atoms' orbitals, made orthogonal by Löwdin's method, and our own script averages over energy, so counts and shares are approximate.", "A shell's centre is the mean energy of the middle 80% of its filled states, over all its element's atoms, and its marks are the means around their 10% and 90% points. Its count includes its share of the bonds, so a formally empty shell has one too.", "Energies are from the Fermi level, and states are counted down to −12 eV, or −17 for Nb 4d. A shell may have gaps between its marks, so its centre is a mean and needn't be a level. Weight in a distant band can pull a mark far out, and the centre too.", "Densities of states are of both spins, and are converged to about 5%, except beside narrow peaks and in dips. Those at the Fermi level are averaged over about 0.1 eV, so beside a steep edge they take in its tail.", "The rest of the states lies in shells that aren't named, such as most elements' outer s, or in no orbital, as between the atoms. Most metals' empty p shells aren't projected on, so their neighbours' counts and shares take in part of that weight."], "values": {"filled_shells": {"Nb 4d": {"electrons_per_atom": 4.1, "centre_eV": -2.61, "lower_mark_eV": -5.0, "upper_mark_eV": -0.4}, "Rh 4d": {"electrons_per_atom": 8.2, "centre_eV": -2.9, "lower_mark_eV": -4.9, "upper_mark_eV": -1.1}, "Pd 4d": {"electrons_per_atom": 9.2, "centre_eV": -3.67, "lower_mark_eV": -5.1, "upper_mark_eV": -1.5}}, "states_at_the_fermi_level_per_eV_per_atom": 0.81, "mean_states_per_eV_per_atom_in_ranges_from_the_fermi_level": {"−1.5 to 0 eV": 0.95, "−0.3 to 0 eV": 0.86, "0 to 0.3 eV": 0.74, "0 to 1.5 eV": 0.77}, "shares_at_the_fermi_level_percent": {"Nb 4d": 54, "Rh 4d": 25, "Pd 4d": 10, "the rest": 11}, "states_at_the_fermi_level_per_eV_per_atom_of_its_element": {"Nb 4d": 1.1, "Rh 4d": 0.5, "Pd 4d": 0.39}}, "structure": {"cell": {"a": 8.615, "b": 4.013, "c": 6.2, "beta": 133.5}, "sites": [["Nb", "4i", 0.4253, 0, 0.6376], ["Rh", "4i", 0.201, 0, 0.7895], ["Pd", "2a", 0, 0, 0]], "relaxed_in": "r²SCAN", "starting_structure": "a calculated one from the Alexandria database"}, "ground_state": {"method": "r²SCAN", "program": "our DFT code", "energy_above_hull_meV_per_atom": 77, "magnetic_order": "none"}, "notes_on_the_results": {"notes": ["Within 1.5 eV of the Fermi level the density of states, per eV and atom and averaged over about 0.1 eV, is highest (1.41) at −1.20 eV. Within 1.5 eV of the Fermi level it is lowest (0.61) at +0.40 eV."]}, "run_times": {"this_property": ["Our DFT code, r²SCAN single point with density of states (5 atoms, 11×11×11 k-mesh, 19×19×19 k-mesh for the density of states): 82 s on 16 vCPUs (Intel Xeon)."]}}